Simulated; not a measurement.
{"formula": "BaV2O5(SeO3)", "space_group": "Pnma", "property": "the gap, split-off energies, and Rashba and valley splittings of an insulator", "method": {"name": "a study of the band edges with spin–orbit coupling, starting from the crystal as relaxed in r²SCAN", "program": "dft", "settings": {"functional": "r2SCAN"}, "run_in": "r²SCAN with spin–orbit coupling", "as_run": ["The DFT code calculated the crystal again in r²SCAN with spin–orbit coupling, self-consistently and with no atom moved."], "in_general": "The DFT code finds the band edges self-consistently with spin–orbit coupling, on the ground state's structure. A Rashba or other linear coefficient is half the slope at which the spins' branches part, from where time reversal joins them. In r²SCAN, split-off energies lie typically 5% under the measurements in Carrier and Wei (arXiv:cond-mat/0403409). One giant Rashba splitting matches Sakano's photoemission (arXiv:1205.3005). The gaps are too narrow. The DFT code gives the levels and spins. Our own scripts take their differences and slopes, and take the crystal field out of a split-off energy by Hopfield's model."}, "notes": ["The DFT code calculated the crystal again in r²SCAN with spin–orbit coupling, self-consistently and with no atom moved.", "The crystal has an inversion, which with time reversal keeps every level twofold, so no band's spins are split."], "values": {"band_gap_with_spin–orbit_coupling_in_r²SCAN_in_eV": 2.13, "split-off_energy_of_the_valence_edge_in_r²SCAN_in_eV": null, "spin_splitting_at_the_valence_edge_in_r²SCAN_in_meV": 0, "linear_coefficient_of_the_valence_edge's_spin_splitting_in_r²SCAN_in_eV_Å": 0, "share_of_Rashba's_pattern_in_the_valence_edge's_spins_in_r²SCAN_in_%": 0, "share_of_the_valence_edge's_spins_on_one_axis_in_r²SCAN_in_%": null, "overall_share_of_the_valence_edge's_spins_on_one_axis_in_r²SCAN_in_%": null, "split-off_energy_of_the_conduction_edge_in_r²SCAN_in_eV": null, "spin_splitting_at_the_conduction_edge_in_r²SCAN_in_meV": 0, "linear_coefficient_of_the_conduction_edge's_spin_splitting_in_r²SCAN_in_eV_Å": 0, "share_of_Rashba's_pattern_in_the_conduction_edge's_spins_in_r²SCAN_in_%": 0, "share_of_the_conduction_edge's_spins_on_one_axis_in_r²SCAN_in_%": null, "overall_share_of_the_conduction_edge's_spins_on_one_axis_in_r²SCAN_in_%": null, "valley_splitting_of_the_valence_edge_in_r²SCAN_in_meV": 0}, "structure": {"cell": {"a": 14.051, "b": 5.366, "c": 9.02}, "sites": [["Ba", "4c", 0.0784, 0.25, 0.199], ["V", "4c", 0.2868, 0.25, 0.4404], ["V", "4c", 0.3391, 0.25, 0.0313], ["Se", "4c", 0.1021, 0.25, 0.7798], ["O", "4c", 0.2754, 0.25, 0.1878], ["O", "4c", 0.3043, 0.25, 0.614], ["O", "4c", 0.451, 0.25, 0.079], ["O", "4c", 0.4851, 0.25, 0.7373], ["O", "8d", 0.112, 0.0041, 0.9061], ["O", "8d", 0.1932, 0.0133, 0.4226]], "relaxed_in": "r²SCAN", "starting_structure": "a measured one from the Crystallography Open Database"}, "notes_on_the_results": {"notes": ["Band gap with the coupling: 2.13 eV, indirect, from the zone-boundary point k = (0, 0.5, 0.5) to Γ, against 2.13 eV without it. At the conduction edge's k-point the direct gap is only 76 meV wider. Here k is in the reciprocal axes of the conventional cell.", "Without the coupling, neither edge is a threefold level that lies clear of the other bands, so no split-off energy is given."]}, "run_times": {"this_calculation": ["r²SCAN+SOC single point with band energies (48 atoms, 16 k-points, with a search for the band edges over many further k-points): 1.8 min on 16 vCPUs (Intel Xeon)."]}}